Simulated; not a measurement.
{"formula": "GaSb3Se6", "space_group": "Cmc2_1", "property": "refractive index and optical absorption", "method": {"name": "r²SCAN+rVV10 by independent particles, moved to HSE06's gap, without excitons, local fields, phonons or spin–orbit coupling", "program": "dft", "known_error": "In our tests on 54 crystals with direct gaps over 1.2 eV, it missed the refractive index measured below the gap by 3% on average, while Abbe numbers were about a quarter too high, and absorption near the edge was often only half the measured."}, "notes": ["Local fields would lower the index and the absorption most for light polarised perpendicular to its layers. In our tests on four layered semiconductors, that index less the one within the layers was 0.2 to 0.6 too high, so a large birefringence may be half the real one, and a small one many times too small or of the wrong sign. If p, d or f levels of Sb form a band edge, spin–orbit coupling mixes them, which can brighten a weak or forbidden transition, though not one that parity forbids, and can shrink the spread between polarisations.", "The onsets share the error of HSE06's gap. In our tests on 150 semiconductors to which it gave 1 to 4 eV, HSE06 missed the measured gap by 0.3 eV on average, and was up to about 1 eV too narrow in ionic ones.", "Coordinates of k are in the reciprocal axes of the conventional cell.", "The remaining notes are on the crystal's structure and ground state.", "Without spin–orbit coupling, a narrow gap in r²SCAN+rVV10 of a compound of Sb, Te, Hg or Tl can be too wide as well as too narrow."], "caution": "Some of these results are doubtful; see the notes after them.", "values": {"refractive_index_at_long_wavelengths": 3.28, "electronic_permittivity": 10.8, "refractive_index_at_589_nm": 4.31, "refractive_index_at_589_nm_by_polarisation": {"along a": 4.63, "along b": 4.1, "along c": 4.19}, "birefringence_at_long_wavelengths": 0.208, "birefringence_at_589_nm": 0.539, "abbe_number": null, "onset_of_direct_absorption_at_1_per_μm_eV": 1.63, "onset_above_band_gap_eV": 0.17, "onset_of_direct_absorption_at_10_per_μm_eV": 2.09, "direct_absorption_at_589_nm_per_μm": 11, "efficiency_of_an_ideal_solar_cell_0.5_μm_thick_by_direct_absorption_percent": 27.4}, "structure": {"cell": {"a": 11.62, "b": 14.452, "c": 6.883}, "sites": [["Ga", "4a", 0, 0.2196, 0], ["Sb", "4a", 0, 0.3778, 0.4653], ["Sb", "8b", 0.183, 0.1179, 0.3531], ["Se", "4a", 0, 0.0589, 0.1141], ["Se", "4a", 0, 0.2196, 0.6533], ["Se", "8b", 0.1601, 0.4689, 0.6633], ["Se", "8b", 0.171, 0.2765, 0.1615]], "relaxed_in": "r²SCAN+rVV10", "starting_structure": "a calculated one from the Alexandria database"}, "ground_state": {"method": "r²SCAN+rVV10", "program": "dft", "energy_above_hull_meV_per_atom": 91, "magnetic_order": "none"}, "notes_on_the_results": {"notes": ["Every transition is moved up by 0.41 eV, which makes the least direct gap 1.53 eV, as in HSE06. The band gap in HSE06 is 1.46 eV, and without phonons nothing is absorbed between the two.", "The transition across r²SCAN+rVV10's least direct gap, at a point near k = (0, 0, 0.13), is weak: its Kane energy 2|p|²/m is 0.12 eV, as a mean over polarisations (0.36 along a, 0.00 along b and 0.00 along c). The first transition at that point whose mean Kane energy is 1 eV or more lies 0.97 eV higher.", "Some polarisation reaches 1 per μm at 1.55 eV, and at 1.76 eV all of them do, a spread of 0.21 eV. By axis, it is first reached at 1.55 eV along a, 1.76 eV along b and 1.64 eV along c.", "Up to 9 eV, the mean ε₂, smoothed by 0.1 eV, has a peak of 15 at 3.7 eV.", "Light of 589 nm lies above the direct gap, so the index there is the real part of a complex one, which we haven't tested and which can change fast with the wavelength. The mean index rises by 0.1614 from 656 to 486 nm, for an Abbe number of 20.5, which doesn't count, since the crystal absorbs at or near those wavelengths.", "Sunlight (AM1.5G) offers 30.4 mA/cm² above the band gap of 1.46 eV, of which a film 500 nm thick on a mirror, with no reflection at its front, absorbs 25.6 by direct transitions. With only the radiative loss of a perfect absorber with that gap, a film's efficiency would be 27.4%.", "Spin–orbit coupling, which is left out, narrows the least direct gap by 0.07 eV, and may move the onsets by as much."]}, "run_times": {"this_property": ["HSE06 single point with band energies (20 atoms, 36 k-points, bands at 6 k-points): 33 s on 32 vCPUs (AMD EPYC).", "r²SCAN+rVV10 single point with independent-particle optics (20 atoms, 32 k-points, 16-point k-mesh for the optics, 256 bands, k·p interpolation between the k-points): 67 s on 4 vCPUs (AMD EPYC).", "r²SCAN+rVV10 single point with independent-particle optics (20 atoms, 32 k-points, 1 k-point for the optics, 32 empty bands): 49 s on 4 vCPUs (AMD EPYC).", "Together these used 25 vCPU-minutes."]}}